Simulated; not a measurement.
{"formula": "Li4Ni3Co3Sn2O16", "space_group": "Cm", "property": "orbital make-up of the electronic states", "method": {"name": "r²SCAN+U (U = 2.4 eV on Ni and 2.3 eV on Co), with Löwdin's projections of the states", "program": "our DFT code", "known_error": "In our tests on eleven compounds of Cr to Ni, VASP's U, which acts on other orbitals than our DFT code's, gave the d states 1 to 9 points more of the valence edge, in one made the lowest empty state another band's, and moved the d states' centre up by up to 0.4 eV and the anion's p down by up to 0.6 in the five where those were compared, while another choice of orbitals often changes a share by 10 to 60% of itself."}, "notes": ["Our DFT code projects the states on free atoms' orbitals, made orthogonal by Löwdin's method, and our own script averages over energy, so counts and shares are approximate.", "A shell's centre is the mean energy of the middle 80% of its filled states, over all its element's atoms, and its marks are the means around their 10% and 90% points. Its count includes its share of the bonds, so a formally empty shell has one too.", "What a shell has below the lowest energy that is counted, as in the 2s bands of N, O and F, is left out, so its count can be short.", "Energies are from the valence-band top, and states are counted down to −12 eV, or −17 for Sn 5s. A shell may have gaps between its marks, so its centre is a mean and needn't be a level. Weight in a distant band can pull a mark far out, and the centre too.", "The U lowers the filled states of the shell that it acts on and raises the empty ones, so these figures depend on its size.", "The shares of the highest filled and the lowest empty state are means over any states that are degenerate with them. Those within 0.3 eV can differ, since a flatter band nearby can outweigh that state.", "The rest of the states lies in shells that aren't named, such as most elements' outer s, or in no orbital, as between the atoms. Most metals' empty p shells aren't projected on, so their neighbours' counts and shares take in part of that weight.", "These states are calculated without spin–orbit coupling, which would split Sn 5p.", "The remaining notes are on the crystal's structure and ground state.", "In our tests on oxides, the gap in r²SCAN with a U missed measured ones by 0.5 eV on average, and was about as often too wide as too narrow.", "r²SCAN+U can choose the wrong magnetic order, or give one to a crystal that really has none."], "caution": "The crystal's structure or ground state is in some doubt; see the notes after the results.", "values": {"filled_shells": {"Ni 3d": {"electrons_per_atom": 8.0, "centre_eV": -3.76, "lower_mark_eV": -5.9, "upper_mark_eV": -1.6}, "Co 3d": {"electrons_per_atom": 7.1, "centre_eV": -2.76, "lower_mark_eV": -5.8, "upper_mark_eV": -0.7}, "Sn 5s": {"electrons_per_atom": 0.6, "centre_eV": -6.88, "lower_mark_eV": -7.8, "upper_mark_eV": -3.4}, "Sn 5p": {"electrons_per_atom": 0.9, "centre_eV": -4.64, "lower_mark_eV": -6.4, "upper_mark_eV": -2.1}, "O 2p": {"electrons_per_atom": 5.0, "centre_eV": -3.32, "lower_mark_eV": -6.0, "upper_mark_eV": -1.1}}, "shares_within_0.3_eV_of_the_valence_band_top_percent": {"O 2p": 68, "Ni 3d": 22, "Co 3d": 6, "Sn 5p": 1, "the rest": 3}, "shares_within_0.3_eV_of_the_conduction_band_bottom_percent": {"O 2p": 48, "Ni 3d": 42, "Co 3d": 3, "Sn 5p": 1, "the rest": 5}, "shares_of_the_highest_filled_state_percent": {"O 2p": 70, "Ni 3d": 23, "Co 3d": 3, "Sn 5p": 1, "the rest": 2}, "shares_of_the_lowest_empty_state_percent": {"O 2p": 46, "Ni 3d": 43, "Co 3d": 4, "Sn 5p": 1, "Sn 5s": 1, "the rest": 6}, "other_spins_edge_below_the_valence_band_top_eV": 0.43, "other_spins_edge_above_the_conduction_band_bottom_eV": 0.36, "top_and_bottom_have_opposite_spins": false}, "structure": {"cell": {"a": 10.024, "b": 5.654, "c": 9.464, "beta": 91.47}, "sites": [["Li", "2a", 0, 0, 0], ["Li", "2a", -0.007, 0, 0.4995], ["Li", "2a", 0.3377, 0, 0.896], ["Li", "2a", 0.6534, 0, 0.404], ["Ni", "2a", 0.8272, 0, 0.7191], ["Ni", "4b", 0.4103, 0.2473, 0.2212], ["Co", "2a", 0.1643, 0, 0.219], ["Co", "4b", 0.0806, 0.2532, 0.7199], ["Sn", "2a", 0.319, 0, 0.499], ["Sn", "2a", 0.6692, 0, 0.9933], ["O", "2a", -0.001, 0, 0.3114], ["O", "2a", -0.005, 0, 0.8132], ["O", "2a", 0.1485, 0, 0.6079], ["O", "2a", 0.326, 0, 0.121], ["O", "2a", 0.4724, 0, 0.3442], ["O", "2a", 0.5163, 0, 0.839], ["O", "2a", 0.6636, 0, 0.619], ["O", "2a", 0.8455, 0, 0.1038], ["O", "4b", 0.0868, 0.2352, 0.1057], ["O", "4b", 0.2428, 0.2741, 0.8327], ["O", "4b", 0.2407, 0.2246, 0.3419], ["O", "4b", 0.4136, 0.2656, 0.6088]], "relaxed_in": "r²SCAN+U (U = 2.4 eV on Ni and 2.3 eV on Co)", "starting_structure": "a calculated one from the Materials Project"}, "ground_state": {"method": "r²SCAN+U", "program": "our DFT code", "energy_above_hull_meV_per_atom": 44, "magnetic_order": "ferromagnetic"}, "notes_on_the_results": {"notes": ["The remaining notes are on the crystal's structure and ground state.", "The electrons with a U may settle in several states, and this is the lowest that a search found in this cell."]}, "run_times": {"this_property": ["Our DFT code, r²SCAN+U single point with density of states (28 atoms, 108 k-points, 726-point k-mesh for the density of states, spin-polarised): 7.4 min on 16 vCPUs (Intel Xeon)."]}}